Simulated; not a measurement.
{"film": "amorphous In–Ga–Zn oxide (In:Ga:Zn = 2:2:1)", "atoms_in_a_cell": {"In": 28, "Ga": 28, "Zn": 14, "O": 98}, "method": "Plane-wave PAW calculations in our DFT code, on periodic amorphous cells of about 72 metal atoms, which a learned potential quenched and r²SCAN relaxed. The other methods are single points there, and the nuclei are at rest. DD-PBE0 has 1/ε∞ of exact exchange, and HISS is a double range-separated hybrid. DD-RSH-CAM has Thomas and Fermi's range here, counting the d shells, which isn't fitted to ε(q) as the published method's is. In the gaps that share is 0.278 and that range 1.28 Å⁻¹, while for ε∞ DD-PBE0's share is 1.11 over r²SCAN's ε∞ of the cell. The structures are from the one k-point (¼, ¼, ¼), and the levels and masses from a 2×2×2 mesh that includes Γ. Permittivities are by perturbation theory, with the field on a shifted 2×2×2 mesh. The middle of the smooth cutoff is at 540 eV, or 510 in the hybrids and 570 in TASK, and the ageing's trials were at 330.", "film's_making": "The film is modelled by 8 cubic, periodic and stoichiometric cells of 168 atoms, with no surface and no hydrogen of their own. A learned potential cooled each from a melt, at 10 K/ps from 1,900 to 700 K, at no pressure. r²SCAN relaxed the cells to zero pressure, though a cube keeps a shear stress of about 1 GPa, and aged them: it put a vacancy (neutral, and +2) or a proton at each O, or a hydride beside each metal atom, relaxed, undid that and relaxed again, and kept any form that was over 0.04 eV lower with no O–O or metal–metal bond. A wider search can still find lower ones. A sputtered or ALD film isn't made so, and its structure may differ.", "definitions": "The gap is from the highest filled level to the lowest empty one. The former is a localised tail state, so it isn't a Tauc gap. An edge's zero is the electrostatic potential within 0.5 Å of the O nuclei, less the free atom's, as a mean. It depends on the PAW datasets, so only changes between films in one method mean anything. Those aren't band offsets, since the zero moves with O's neighbours, as a core level does. The mass is the mean of three at the conduction band's minimum, with no carriers. The ions' part is harmonic and at fixed strain, and one soft mode can raise it greatly, so a film's is its cells' median. A metal atom is bonded to each O within 2.65 Å for In, 2.4 for Ga and 2.5 for Zn. The number of atoms that a state is spread over is the inverse of the sum of their shares' squares. Bragg strength is the mean of the three largest |⟨exp(ik·r)⟩|², and crystal-like atoms are counted by Steinhardt's q₆, each for the more ordered of the cations and the anions. A cell that passed 0.35 or 25% was dropped.", "known_errors": "In one cell of InGaZnO₄, Γ alone gave gaps within 0.05 eV (1.1%) of this mesh's in r²SCAN, TASK, HSE06, PBE0, DD-RSH-CAM and G₀W₀, and finer meshes raised r²SCAN's ε∞ by 0.4%. G₀W₀'s gap there, at Γ, was 21% wider from HSE06 than from r²SCAN. Before any ageing, eight cells of InGaZnO₄ that were three times as large had mean gaps at Γ 11 ± 4% narrower in r²SCAN and 7 ± 2% in HSE06 than eight of this size (with standard errors). So the gap isn't converged in size, probably since a larger cell holds a deeper tail state. In r²SCAN those cells were 1.3 ± 0.8% denser, and their mean bonds 0.1 to 0.2% longer. For ten cells drawn at random across the films, r²SCAN in VASP (at 600 eV, with its own PAW datasets) gave gaps at Γ 1.2 to 2.7% narrower than our DFT code's, and pressures of 0.8 to 1.1 GPa, which our DFT code's stiffnesses turn into 0.8 to 1.2% more volume. With harder datasets, at 750 eV and Γ alone, one of them had −0.6 GPa.", "lab_check": "Against measured films, r²SCAN's densities of InGaZnO₄, In₂O₃ and Ga₂O₃ were 2.3% off and the peaks of six bond lengths 0.9% (root mean squares), within our bars of 5 and 2%. Ten measured gaps, of eight compositions from In:Ga:Zn 1:0:1 to Ga₂O₃, were compared with the nearest of ours. On average HSE06's were 21% too narrow, which misses our bar of 15%, r²SCAN's 56%, TASK's 25% and those of G₀W₀ on r²SCAN 6%, while HISS's were 8% too wide, DD-PBE0's 9% and DD-RSH-CAM's 34%. A measured gap is an extrapolated onset, which leaves out the tail states that set these. HSE06's changes with composition were off by 18% of the measured changes (0.14 eV), within our bar of 50%. With no bar set, for InGaZnO₄ and Ga₂O₃ the root of DD-PBE0's ε∞ was 3 to 5% under the refractive index at 620 to 980 nm, and that ε∞ with the ions' part was 1 and 10% over the static permittivity. The masses and edges weren't checked.", "cell": 4, "structure_in_r²SCAN": {"cube's_side_Å": 13.0712, "positions_Å": ["In 8.491 8.305 5.802", "In 9.358 11.380 5.900", "In 2.013 11.165 9.273", "In 1.323 0.057 6.117", "In 8.720 5.002 8.408", "In 8.711 12.386 2.407", "In 3.337 10.426 5.968", "In 5.738 11.555 1.248", "In 4.989 12.890 7.542", "In 7.231 5.107 4.163", "In 12.333 3.735 8.935", "In 6.100 8.367 1.102", "In 8.184 10.960 12.223", "In 9.521 1.581 7.518", "In 13.004 2.932 12.003", "In 11.315 6.115 7.197", "In 12.761 3.102 2.760", "In 2.034 5.956 7.104", "In 4.558 7.066 4.723", "In 12.632 7.580 2.053", "In 11.006 0.982 0.940", "In 9.334 3.165 11.529", "In 11.914 6.113 11.028", "In 2.329 5.134 10.095", "In 10.841 5.135 0.589", "In 3.168 12.968 12.628", "In 3.491 8.336 8.716", "In 8.129 2.904 2.273", "Ga 11.770 8.477 5.543", "Ga 4.872 1.626 2.026", "Ga 9.024 7.856 12.254", "Ga 7.379 5.425 0.495", "Ga 10.245 3.583 5.187", "Ga 1.457 8.245 11.315", "Ga 1.501 5.796 0.367", "Ga 12.474 8.800 8.882", "Ga 12.541 0.751 8.831", "Ga 10.049 0.340 10.754", "Ga 0.247 12.470 12.098", "Ga 6.318 9.519 7.601", "Ga 0.244 12.900 3.453", "Ga 0.830 10.088 3.910", "Ga 2.002 5.397 3.559", "Ga 11.120 10.427 0.384", "Ga 5.812 6.550 7.216", "Ga 1.075 10.345 1.136", "Ga 6.670 1.147 12.667", "Ga 6.595 4.163 10.853", "Ga 3.861 9.433 3.024", "Ga 5.343 12.042 10.539", "Ga 10.011 6.230 3.802", "Ga 9.052 8.543 9.027", "Ga 3.244 2.693 7.393", "Ga 3.684 9.592 12.427", "Ga 3.088 3.479 12.890", "Ga 6.286 11.465 4.808", "Zn 8.112 11.736 8.980", "Zn 2.663 2.283 4.197", "Zn 4.323 6.230 12.238", "Zn 6.263 8.799 10.730", "Zn 0.498 3.814 5.750", "Zn 4.306 2.219 10.526", "Zn 10.874 0.723 4.405", "Zn 6.080 3.595 7.687", "Zn 3.698 12.782 4.110", "Zn 1.962 1.119 9.883", "Zn 4.603 4.802 2.041", "Zn 11.359 10.883 10.228", "Zn 5.999 1.806 5.090", "Zn 7.266 1.730 9.469", "O 10.879 6.482 2.239", "O 9.876 12.174 4.112", "O 9.709 9.515 12.680", "O 8.800 4.212 0.592", "O 6.602 5.393 8.315", "O 9.302 12.559 7.566", "O 3.995 6.971 6.969", "O 9.282 1.657 9.725", "O 12.565 0.072 5.162", "O 12.474 9.363 1.058", "O 10.205 6.514 12.175", "O 10.707 9.214 9.378", "O 0.980 13.020 8.179", "O 5.331 10.769 6.757", "O 0.014 4.864 7.360", "O 10.262 9.463 5.868", "O 1.397 10.993 5.343", "O 0.365 4.676 10.500", "O 1.465 11.988 0.401", "O 3.801 5.440 3.665", "O 5.871 5.635 5.557", "O 7.163 10.076 0.767", "O 8.330 4.652 10.428", "O 11.041 6.794 5.205", "O 12.463 7.949 7.232", "O 12.937 7.866 10.461", "O 5.004 8.166 12.209", "O 2.509 9.813 7.742", "O 1.906 2.378 6.098", "O 7.316 2.505 11.639", "O 2.216 6.602 11.773", "O 12.713 1.006 12.737", "O 4.303 0.008 1.350", "O 11.217 4.010 11.668", "O 7.032 3.036 4.050", "O 7.381 12.635 0.179", "O 6.670 10.738 10.724", "O 1.568 3.591 3.329", "O 5.541 8.452 8.947", "O 9.864 1.280 12.306", "O 3.471 1.543 8.821", "O 1.920 0.469 3.845", "O 3.377 12.673 6.176", "O 9.756 1.868 5.457", "O 6.527 1.922 1.282", "O 7.767 7.227 0.441", "O 1.189 6.323 2.206", "O 10.250 11.923 1.040", "O 7.941 2.937 7.856", "O 1.306 3.916 0.128", "O 6.794 12.056 3.038", "O 1.356 5.626 5.239", "O 5.232 8.061 2.947", "O 8.155 8.198 10.641", "O 4.055 11.881 9.224", "O 2.047 6.875 8.956", "O 7.679 10.316 5.266", "O 10.941 5.381 9.170", "O 11.615 3.276 1.126", "O 12.184 1.087 2.717", "O 5.233 0.638 11.545", "O 1.900 9.174 12.904", "O 9.396 1.311 2.290", "O 3.774 4.228 11.269", "O 4.337 11.293 12.084", "O 3.971 3.038 1.359", "O 9.292 11.742 10.614", "O 3.334 8.711 4.727", "O 1.670 12.547 10.894", "O 12.764 8.650 4.032", "O 0.073 11.287 2.691", "O 6.254 0.006 5.763", "O 11.659 12.862 10.067", "O 9.367 4.455 3.749", "O 2.817 9.287 10.532", "O 12.005 3.635 4.622", "O 0.057 10.426 9.284", "O 12.094 11.122 12.056", "O 4.524 11.030 4.022", "O 8.367 6.950 4.218", "O 9.162 7.178 7.730", "O 4.445 1.543 3.812", "O 2.029 9.589 2.573", "O 12.743 6.287 0.070", "O 0.258 2.096 9.970", "O 6.116 5.264 12.225", "O 6.549 13.007 9.083", "O 6.519 8.079 6.440", "O 9.952 4.575 6.701", "O 2.772 1.839 11.902", "O 8.045 9.892 8.164", "O 3.397 5.471 0.668", "O 2.840 4.314 8.162", "O 4.397 9.873 1.233", "O 6.554 5.082 2.119", "O 5.771 3.101 9.622", "O 4.942 2.486 6.665", "O 11.586 2.027 7.903"]}, "network_in_r²SCAN": {"percent_of_atoms_by_their_number_of_bonds": {"In": {"4": 7, "5": 50, "6": 43}, "Ga": {"4": 75, "5": 25}, "Zn": {"4": 57, "5": 43}, "O": {"3": 62, "4": 38}}, "bonds'_quartiles_Å": {"In–O": [2.092, 2.128, 2.237], "Ga–O": [1.838, 1.861, 1.895], "Zn–O": [1.956, 2.005, 2.051]}, "percent_of_linked_polyhedra_that_share": {"a corner": 80, "an edge": 19, "a face": 1}, "radius_of_a_cell's_widest_void_to_the_nuclei_Å": 3.0, "Bragg_strength": 0.2, "percent_of_crystal-like_atoms": 8, "mean_Bader_charges_e": {"In": 1.95, "Ga": 1.95, "Zn": 1.32, "O": -1.3}}, "edge_states_in_HSE06": {"highest_filled": {"atoms_that_it_is_spread_over": 21, "percent_on": {"In": 2, "Ga": 2, "Zn": 10, "O": 86}}, "lowest_empty": {"atoms_that_it_is_spread_over": 148, "percent_on": {"In": 26, "Ga": 14, "Zn": 8, "O": 52}}}, "warnings_on_these_values": ["permittivities: soft_polar_mode"], "values": {"gap, in eV": {"r²SCAN": 1.61, "TASK": 2.64, "HSE06": 2.73, "HISS": 3.65, "DD-PBE0": 3.7, "DD-RSH-CAM": 4.46, "G₀W₀ on r²SCAN": 3.24}, "valence edge against a reference at the O atoms, in eV": {"r²SCAN": -10.34, "TASK": -10.87, "HSE06": -11.16, "HISS": -12.19, "DD-PBE0": -11.78, "DD-RSH-CAM": -12.56}, "conduction edge against a reference at the O atoms, in eV": {"r²SCAN": -8.73, "TASK": -8.22, "HSE06": -8.43, "HISS": -8.54, "DD-PBE0": -8.08, "DD-RSH-CAM": -8.1}, "electron's effective mass, in m₀": {"r²SCAN": 0.251, "TASK": 0.307, "HSE06": 0.274}, "optical permittivity ε∞": {"r²SCAN": 3.86, "DD-PBE0": 3.48}, "ions' part of the static permittivity": {"r²SCAN": 8.5}, "density, in g/cm³": {"r²SCAN": 5.69}, "mean In–O bond, in Å": {"r²SCAN": 2.174}, "mean Ga–O bond, in Å": {"r²SCAN": 1.88}, "mean Zn–O bond, in Å": {"r²SCAN": 2.033}, "mean number of bonds of In": {"r²SCAN": 5.36}, "mean number of bonds of Ga": {"r²SCAN": 4.25}, "mean number of bonds of Zn": {"r²SCAN": 4.43}, "mean number of bonds of O": {"r²SCAN": 3.38}}, "run_times": ["single points in r²SCAN, TASK, HSE06, HISS, DD-PBE0, DD-RSH-CAM, with the search for lower states, in our DFT code (168 atoms): 198 s on one H200.", "G₀W₀ on r²SCAN, in our DFT code (168 atoms): 39 s on one H200.", "effective masses by perturbation theory, in r²SCAN, TASK and HSE06, in our DFT code (168 atoms): 24 s on one H200.", "permittivities by perturbation theory, in r²SCAN and then DD-PBE0, in our DFT code (168 atoms): 175 s on one H200."]}